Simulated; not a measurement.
{"formula": "SrCa3Cu2O6", "space_group": "Cm", "property": "Bader charges", "method": {"name": "r²SCAN+U (U = 3 eV on Cu), with Bader's analysis of the density", "program": "our DFT code", "known_error": "In our tests on over 100 crystals, our DFT code's and VASP's mean charges of an element differed by 0.01 e in the median, and by about 0.3 e at most, in perchlorates, where our DFT code's match a calculation with all the electrons."}, "notes": ["Sites are numbered by element in the order of the structure's list, and are given only where an element's atoms differ by 0.05 e or more.", "A Bader charge is not an oxidation state: in a salt it's usually smaller, and in an alloy it also counts how the atoms share the space.", "Our own script averages the atoms' charges, and gives any maximum of the density on a bond between two like atoms of a non-metal or metalloid to those atoms.", "The remaining notes are on the crystal's structure and ground state.", "In our tests on ten oxides and oxychlorides of divalent Cu, the gap in r²SCAN with a U missed measured ones by 0.4 eV on average, and was from 1.0 too narrow to 0.4 too wide.", "r²SCAN+U can choose the wrong magnetic order, or give one to a crystal that really has none."], "structure": {"cell": {"a": 12.75, "b": 3.81, "c": 6.625, "beta": 105}, "sites": [["Sr", "2a", 0, 0, 0], ["Ca", "2a", -0.0015, 0, 0.4994], ["Ca", "2a", 0.2973, 0, 0.1512], ["Ca", "2a", 0.2983, 0, 0.6471], ["Cu", "2a", 0.6481, 0, 0.8145], ["Cu", "2a", 0.6497, 0, 0.3342], ["O", "2a", 0.1524, 0, 0.3343], ["O", "2a", 0.1512, 0, 0.8161], ["O", "2a", 0.4885, 0, 0.2561], ["O", "2a", 0.4878, 0, 0.7322], ["O", "2a", 0.805, 0, 0.9038], ["O", "2a", 0.8089, 0, 0.4044]], "relaxed_in": "r²SCAN+U (U = 3 eV on Cu)", "starting_structure": "a calculated one from the Materials Project"}, "values": {"mean_charges_e": {"Sr": 1.54, "Ca": 1.56, "Cu": 0.97, "O": -1.36}, "charges_of_unlike_sites_e": {"O1": -1.3, "O2": -1.3, "O3": -1.39, "O4": -1.39, "O5": -1.38, "O6": -1.39}, "mean_basin_volumes_Å3": {"Sr": 15.4, "Ca": 11.7, "Cu": 11.4, "O": 13.7}}, "ground_state": {"method": "r²SCAN+U", "program": "our DFT code", "energy_above_hull_meV_per_atom": 12, "magnetic_order": "antiferromagnetic"}, "run_times": {"this_property": ["Our DFT code, r²SCAN+U single point with Bader charges (24 atoms, 140 k-points, spin-polarised): 74 s on 16 vCPUs (AMD EPYC)."]}}